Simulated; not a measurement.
{"formula": "Cu2CdSiSe3S", "space_group": "Cm", "property": "point defect", "of": {"defect": "F on S's site"}, "method": {"name": "r²SCAN supercell at one k-point, searched from several starting structures in PBEsol, corrected for its size, and set against HSE06's band edges", "program": "VASP 6.6.1, with our DFT code for the band edges and the permittivity, and pydefect 0.10.1 for the correction"}, "notes": ["Charges from +1 to −1 were calculated, in a supercell of 48 atoms whose images lie 10.4 Å apart. There, at one mean-value k-point, away from Γ, VASP relaxed eleven defect structures with PBEsol, and then, with r²SCAN, the best at each charge that the defect held. A relaxation stops, often at its first step in the second functional, once it is predicted to gain under 4 meV more in the first or 8 meV in the second, and that gain is counted. One that runs out of steps may have up to 50 meV left. The size correction (after Kumagai and Oba) uses a static permittivity of 10.1 to 11.2 by axis.", "F₂ is taken as no richer than at 1000 K and 1 bar, and all else is at 0 K.", "Only the nearest neighbours are listed, so longer bonds may be left out.", "The remaining notes are on the crystal's structure and ground state.", "r²SCAN puts Cu's and Ag's filled d levels too high, so such a compound's gap is typically 0.6 to 1.1 eV too narrow, and can close."], "structure": {"cell": {"a": 7.996, "b": 8.022, "c": 6.658, "beta": 126.3}, "sites": [["Cu", "4b", 0, 0.2357, 0], ["Cd", "2a", 0.4883, 0, 0.4791], ["Si", "2a", 0.9994, 0, 0.4806], ["Se", "2a", 0.6423, 0, 0.2172], ["Se", "4b", 0.1274, 0.2235, 0.7484], ["S", "2a", 0.0897, 0, 0.2321]], "relaxed_in": "r²SCAN", "starting_structure": "a calculated one from the Open Quantum Materials Database"}, "values": {"host_band_gap_eV": 1.67, "stable_charges": [1, -1], "transition_levels": [{"charges": "+1/-1", "above_valence_band_eV": 1.52, "below_conduction_band_eV": 0.15}], "formation_energy_with_fermi_level_at_valence_band_top_eV": {"+1": 0.68, "-1": 3.72}, "formation_energy_with_fermi_level_in_mid_gap_eV": 1.52, "growth_for_these_energies": {"favours_the_defect": "most", "chemical_potentials_from_elements_at_0_K_eV": {"F": -4.14, "S": -0.99}, "in_equilibrium_with": ["the phases into which the crystal would decompose, in its place", "solid CdSe from the Materials Project", "solid Cu₄Si from our own calculations", "solid Cd₄SiSe₆ from the Materials Project", "solid Cu₅Si₂S₇ (structure by analogy)", "solid Cu₂CdSiSe₄ from the Materials Project", "solid SiF₄ from the Materials Project"]}}, "ground_state": {"method": "r²SCAN", "program": "our DFT code", "energy_above_hull_meV_per_atom": 7, "magnetic_order": "none"}, "notes_on_the_results": {"notes": ["Aligned by the mean electrostatic potential, HSE06's valence-band top lies 0.62 eV below r²SCAN's, and its conduction-band bottom 0.13 eV above r²SCAN's, whose gap is 0.92 eV with the supercell's settings. Unless it is said below, a deep level stays put while those edges move, so its depth changes by that edge's shift.", "The level (+1/−1) takes more than one electron at once (negative U), and there the charge 0 lies 0.13 eV higher by a hydrogen-like estimate.", "At a charge of +1, it has 1 Si at 1.62 Å, where S had 1 Si at 2.16 Å, 2 Cu at 2.27 Å and 1 Cd at 2.58 Å (of which 2 Cu are now 3.40 to 3.46 Å away and 1 Cd is now 3.32 Å away), and lies 0.7 Å off the site, and 2 Cu atoms have moved 0.7 to 0.8 Å away from the defect's site. At a charge of −1, it has 2 Cu at 2.14 Å and 1 Cd at 2.27 Å, where S had 1 Si at 2.16 Å, 2 Cu at 2.27 Å and 1 Cd at 2.58 Å (of which 1 Si is now 3.11 Å away), and lies 1.0 Å off the site, and one Cd atom has moved 1.0 Å towards the defect's site.", "These energies put the crystal 7 meV per atom above its competing phases of other formulas, which is within the functional's error, so it is taken as level with them, which narrows the chemical potentials' range or fixes them."], "on_the_method": {"known_error": "Twenty donors' levels were 0.15 eV from measured ones on average, but the seven deeper than 0.1 eV were 0.4 off and the worst 1.4; formation energies were 0.5 eV off for Schottky and Frenkel pairs, nearly all in halides, and a like calculation of neutral oxygen vacancies was 0.8 eV off."}}, "run_times": {"this_property": ["Our DFT code, r²SCAN single point (8 atoms, 60 k-points): 9 s on 4 vCPUs (AMD EPYC).", "Our DFT code, HSE06 single point with band energies (8 atoms, 100 k-points, bands at 2 k-points): 2.0 min on 16 vCPUs (Intel Xeon).", "Our DFT code, r²SCAN single point with band energies (8 atoms, 5×5×5 k-mesh, bands at 4 k-points): 28 s on 4 vCPUs (Intel Xeon).", "Our DFT code, r²SCAN DFPT Γ-point phonons, permittivity and Born charges with their ground state (8 atoms, 128 k-points, 432-point k-mesh for the density and further k-points of its own for the field's response): 2.2 min on 16 vCPUs (AMD EPYC).", "pydefect, finite-size charge corrections, 10 runs: 2 to 3 s each on 4 vCPUs (Intel Xeon), summing to 25 s.", "Its runs, timed or not, include those on the perfect crystal, and any on an element, but not those behind its hull of competing phases."]}}